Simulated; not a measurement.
{"formula": "PbCuAsS3", "space_group": "Pmn2_1", "property": "effective masses", "method": {"name": "r²SCAN without spin–orbit coupling or phonons, as the bare bands' conductivity masses, averaged over each edge's carriers at 300 K", "program": "The DFT code and BoltzTraP2 26.3.1", "known_error": "Without spin–orbit coupling, masses in compounds of Tl, Pb, Bi, Po or At can be far off, and in our tests on two lead chalcogenides were about four times the measured ones or more."}, "notes": ["A carrier's mass is the harmonic mean over directions.", "The distance to the next band is the least at one k-point, among the states within 0.1 eV of the edge.", "Spin–orbit coupling on its heavy atoms can change the masses markedly.", "Coordinates of k are in the reciprocal axes of the conventional cell.", "The remaining notes are on the crystal's structure and ground state.", "r²SCAN puts Cu's and Ag's filled d levels too high, so such a compound's gap is typically 0.6 to 1.1 eV too narrow, and can close.", "With spin–orbit coupling a gap in r²SCAN is usually too narrow, so it needn't be nearer the real one than the gap without."], "caution": "The crystal's structure or ground state is in some doubt; see the notes after the results.", "values": {"electron_mass_mₑ": 0.5, "electron_masses_by_direction_mₑ": {"along a": 0.29, "along c": 0.49, "along b": 1.7}, "electron_density_of_states_mass_mₑ": 0.84, "effective_density_of_conduction_states_at_300_K_per_cm3": 1.9e+19, "conduction_bottom_at": "near k = (0, 0.17, 0)", "distance_to_the_next_conduction_band_eV": 0.17, "hole_mass_mₑ": 0.95, "hole_masses_by_direction_mₑ": {"along a": 0.43, "along c": 1.9, "along b": 2.9}, "hole_density_of_states_mass_mₑ": 1.2, "effective_density_of_valence_states_at_300_K_per_cm3": 3.5e+19, "valence_top_at": "Γ", "distance_to_the_next_valence_band_eV": 0.15}, "structure": {"cell": {"a": 7.611, "b": 8.148, "c": 8.961}, "sites": [["Pb", "2a", 0, 0.0483, 0], ["Pb", "2a", 0, 0.4189, 0.3081], ["Cu", "4b", 0.239, 0.226, 0.7304], ["As", "2a", 0, -0.0002, 0.4668], ["As", "2a", 0, 0.5671, 0.8815], ["S", "2a", 0, 0.2472, 0.5828], ["S", "2a", 0, 0.7177, 0.0999], ["S", "4b", 0.2249, 0.0467, 0.304], ["S", "4b", 0.2279, 0.3953, 0.9372]], "relaxed_in": "r²SCAN", "starting_structure": "a measured one from the Crystallography Open Database"}, "ground_state": {"method": "r²SCAN", "program": "dft", "energy_above_hull_meV_per_atom": 7, "magnetic_order": "none"}, "notes_on_the_results": {"notes": ["The remaining notes are on the crystal's structure and ground state.", "The ground state's band edges weren't searched for again with spin–orbit coupling, so its gap with that may be too wide."]}, "run_times": {"this_property": ["r²SCAN single point with band energies, 6 runs (24 atoms, 3×3×3 k-mesh): from 17 s (bands at 26 k-points) to 1.7 min (bands at 320 k-points) on 16 vCPUs (AMD EPYC), summing to 7.7 min.", "BoltzTraP2, band interpolation and Boltzmann transport (24 atoms, 7 bands, 627 irreducible k-points): 11 s on 4 vCPUs (AMD EPYC).", "Together these used 2.1 vCPU-hours."]}}